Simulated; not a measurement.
{"formula": "Ag2BiPuSe4", "space_group": "P2/m", "property": "electric field gradients and quadrupole couplings", "method": {"name": "r²SCAN", "program": "dft", "known_error": "In our tests on 74 crystals, none a known magnet or with a U, 83 quadrupole couplings lay typically 10% from the measured ones, but small ones can be far off, and in four salts with nearly degenerate d orbitals Fe's Mössbauer splittings were mostly 1.6 to 3 times too large."}, "notes": ["The gradients are for atoms at rest. Vzz is the tensor's principal value of largest size. A coupling is the size of eQVzz/h, for the isotope's tabulated quadrupole moment Q (Stone, IAEA, INDC(NDS)-0833, 2021, and for Bi arXiv:2503.19488). A site's number counts its element's sites in the structure's order. The gradients are calculated with harder PAW data than usual, which can change the gradients at elements other than Bi by about a tenth.", "Spin–orbit coupling is left out, which can move the gradients at and beside Bi and Pu. In our tests it moved some heavy elements' by next to nothing, and Bi's in Bi₂Se₃ by over half.", "The gradients are those of the magnetic state, whose order, uneven filling of the orbitals or slight distortion can give a site a gradient or an asymmetry that the structure's symmetry forbids. Where it makes a site's atoms differ, the largest is given. An NQR line leaves out the hyperfine field of that order, which would split it.", "The remaining notes are on the crystal's structure and ground state.", "A partly filled 5f shell has several states in r²SCAN, and a calculation can end in one that is up to 0.1 eV per atom above the lowest, with another gap and another ranking of the magnetic orders.", "r²SCAN puts the filled 5f levels of plutonium too high and the empty ones too low, so the real gap may be much wider than r²SCAN's.", "The ground state's band edges weren't searched for again with spin–orbit coupling, so its gap with that may be too wide. The ground state's two gaps alone don't show whether spin–orbit coupling has inverted the bands.", "With spin–orbit coupling a gap in r²SCAN is usually too narrow, unless the bands are inverted, so it needn't be nearer the real one than the gap without.", "r²SCAN can choose the wrong magnetic order, or give one to a crystal that really has none."], "caution": "Some of these results are doubtful; see the notes after them.", "values": {"sites": {"Ag1": {"Vzz_1e21_V_per_m2": 1.53, "asymmetry": 0.16}, "Ag2": {"Vzz_1e21_V_per_m2": -1.44, "asymmetry": 0.98}, "Bi": {"Vzz_1e21_V_per_m2": -4.97, "asymmetry": 0.86, "Vzz_axis": "at 45° to its shortest bond (to Se)", "isotope": "209Bi", "quadrupole_coupling_size_MHz": 50.7, "highest_NQR_line_MHz": 7.92}, "Pu": {"Vzz_1e21_V_per_m2": null}, "Se1": {"Vzz_1e21_V_per_m2": -15.1, "asymmetry": 0.23}, "Se2": {"Vzz_1e21_V_per_m2": 14.5, "asymmetry": 0.02}}}, "structure": {"cell": {"a": 6.918, "b": 4.243, "c": 7.311, "beta": 111.65}, "sites": [["Ag", "1a", 0, 0, 0], ["Ag", "1f", 0, 0.5, 0.5], ["Bi", "1e", 0.5, 0.5, 0], ["Pu", "1g", 0.5, 0, 0.5], ["Se", "2m", 0.2413, 0, 0.7428], ["Se", "2n", 0.2456, 0.5, 0.2468]], "relaxed_in": "r²SCAN", "starting_structure": "a calculated one from the Alexandria database"}, "ground_state": {"method": "r²SCAN", "program": "dft", "energy_above_hull_meV_per_atom": 24, "magnetic_order": "antiferromagnetic"}, "notes_on_the_results": {"notes": ["In 10²¹ V/m², Vzz comes out as +10.6 (asymmetry 0.61) at Pu. That isn't given as a value, since the f shell may be partly filled, and this calculation can't be relied on for which of its orbitals are filled.", "By Löwdin's projections, Bi's p orbital along the axis of Vzz holds 0.77 electrons, and the two across it 0.75 each on average. These counts move charge from anions to cations, so they compare only between sites with like neighbours, and to about 0.03 electron. In our tests an imbalance of under 0.2 electron followed the gradient poorly.", "Where the asymmetry is near 1, Vzz's sign and axis say little.", "The remaining notes are on the crystal's structure and ground state.", "The ground state's moments on plutonium are the spins alone, without the orbital moments that spin–orbit coupling brings. The real moments on plutonium, and their order, may be quite different, or they may vanish."]}, "run_times": {"this_property": ["r²SCAN single point with electric field gradients (16 atoms, 120 k-points, spin-polarised, 800 eV cutoff): 93 s on 16 vCPUs (AMD EPYC).", "r²SCAN single point (16 atoms, 120 k-points, spin-polarised): 2.0 min on 16 vCPUs (Intel Xeon).", "Together these used 57 vCPU-minutes."]}}